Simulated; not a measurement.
{"formula": "Ca3Mn2Cu2As4", "space_group": "P-3m1", "property": "magnetocrystalline anisotropy and orbital moments", "method": {"name": "r²SCAN with spin–orbit coupling, in the projected form, by second variation", "program": "dft", "known_error": "On insulators with first-row d³ or high-spin d⁵ ions in our tests, it missed the measured anisotropy by up to 0.35 meV per magnetic atom. On eight of those in the DFT code, second variation missed by up to 0.13 meV, which was half of that crystal's measured value, and gave the wrong sign for one with a tiny anisotropy. r²SCAN has no unique form for spins that can tilt. On 60 random magnets with small cells, in the DFT code but with older PAW data and coarser k-meshes, the spin–orbit part in its multicollinear form, which we trust less, differed from the projected form's by a median of 21%, and had the other sign for 6. In the projected form, second variation came within 10% of self-consistent runs for 56 of the 58 of those that had both."}, "notes": ["These values belong to the calculated collinear order, which may well not be the real one, and another order would have others.", "In the calculated order, spins are opposed in all of the Mn–Mn pairs at 2.93 Å and in none at 4.18 Å. The real crystal's pattern can be another.", "The anisotropy is for 0 K, and includes the dipolar energy. We haven't tested the orbital moments against measurements.", "The remaining notes are on the crystal's structure and ground state.", "A non-collinear magnetic order, of which none was calculated, may be lower.", "r²SCAN can choose the wrong magnetic order, or give one to a crystal that really has none."], "caution": "Some of these results are doubtful; see the notes after them.", "structure": {"cell": {"a": 4.181, "c": 14.942}, "sites": [["Ca", "1a", 0, 0, 0], ["Ca", "2c", 0, 0, 0.2652], ["Mn", "2d", "1/3", "2/3", 0.4447], ["Cu", "2d", "1/3", "2/3", 0.8662], ["As", "2d", "1/3", "2/3", 0.1324], ["As", "2d", "1/3", "2/3", 0.6134]], "relaxed_in": "r²SCAN", "starting_structure": "a calculated one from the Alexandria database"}, "values": {"anisotropy_constant_MJ_per_m3": -0.32, "anisotropy_energy_meV_per_magnetic_atom": -0.23, "easy_plane_at_right_angles_to": "c", "direction_is_clear_of_the_known_error": false, "orbital_moments_μB": {"spins along c": {"Mn": 0.007}, "spins along a": {"Mn": 0.016}}}, "ground_state": {"method": "r²SCAN", "program": "dft", "energy_above_hull_meV_per_atom": 1, "magnetic_order": "antiferromagnetic"}, "notes_on_the_results": {"notes": ["Spin–orbit coupling is added to the collinear state by second variation. In r²SCAN the spin moments within atomic spheres are Mn ±4.03 μB.", "The spins come out lying in the plane at right angles to c. Along c they cost 0.227 meV per magnetic atom more, so K = −0.321 MJ/m³, to within about 0.007 from the k-points and their smearing. In our tests on insulators semilocal functionals have missed by as much as this K, so which direction is easiest is in some doubt.", "In meV per magnetic atom, the energy along a less that along c is made of −0.171 from spin–orbit coupling in second variation and −0.056 from the dipolar fields between the atoms (without a sample's shape). Half the change in each element's spin–orbit energy is Ca +0.001, Mn −0.127, Cu −0.002, As −0.041. That splits what two elements cause together equally between them, and would add up to the first part if second order were exact.", "Orbital moments are means over a site's atoms, projected on orthogonalised (Löwdin) atomic orbitals, in second variation, and positive where parallel to the atom's spin.", "The dipolar part is summed over the spin density of the run without spin–orbit coupling. It leaves out each atom's field on itself, taking an atom to be all the points that lie nearest to it. With touching spheres as the atoms, it would be −0.057 meV per magnetic atom, in place of −0.056.", "In its projected form, r²SCAN sees the spin density only along the direction that is being tested, so a tilt of the spins away from that direction has no exchange field.", "The finest k-mesh has 1,800 points, with a smearing of 0.1 eV. The directions are compared by their free energies at that smearing. The PAW data and the cutoff, of 528 eV, are the defaults of the DFT code.", "The remaining notes are on the crystal's structure and ground state.", "Calculated moments can open a gap as narrow as this crystal's in one that is really a metal, as r²SCAN's do in TaSe₂, though a real gap may also be wider."]}, "run_times": {"this_property": ["r²SCAN single point (11 atoms, 225 k-points, spin-polarised): 1.9 min on 4 vCPUs (Intel Xeon).", "NumPy and SciPy, dipolar sum over the spin density: 17 s on 4 vCPUs (Intel Xeon).", "r²SCAN single point with force-theorem magnetic anisotropy, continued from the converged state (11 atoms, 225 k-points, 1,800-point k-mesh for the non-self-consistent bands, spin-polarised): 20 min on 4 vCPUs (Intel Xeon).", "Together these used 90 vCPU-minutes."]}}